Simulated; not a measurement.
{"formula": "Pr3OsI3", "space_group": "P2_1/m", "property": "Bader charges", "method": {"name": "r²SCAN+rVV10, with Bader's analysis of the density", "program": "our DFT code", "known_error": "In our tests on ten compounds of lanthanides with 4f in the core, our DFT code's charge on the lanthanide was 0.03 to 0.08 e higher than VASP's, and no other element's differed by more."}, "notes": ["Sites are numbered by element in the order of the structure's list, and are given only where an element's atoms differ by 0.05 e or more.", "A Bader charge is not an oxidation state: in a salt it's usually smaller, and in an alloy it also counts how the atoms share the space.", "Our own script averages the atoms' charges, and gives any maximum of the density on a bond between two like atoms of a non-metal or metalloid to those atoms.", "The values leave out spin–orbit coupling.", "The remaining notes are on the crystal's structure and ground state.", "Pr is calculated as trivalent, with its 4f electrons held in the core, so their moment and levels are left out. Its PAW file is pslibrary's, regenerated with an added f projector that was set by agreement with VASP.", "The ground state's values with spin–orbit coupling are our DFT code's without it, plus the changes that VASP finds in r²SCAN, since our DFT code can't add it with our PAW files that hold 4f electrons in the core."], "caution": "The crystal's structure or ground state is in some doubt; see the notes after the results.", "values": {"mean_charges_e": {"Pr": 1.46, "Os": -2.2, "I": -0.73}, "charges_of_unlike_sites_e": {"Pr1": 1.37, "Pr2": 1.54, "Pr3": 1.48, "I1": -0.73, "I2": -0.78, "I3": -0.68}, "mean_basin_volumes_Å3": {"Pr": 23.1, "Os": 34.9, "I": 47.8}}, "structure": {"cell": {"a": 9.177, "b": 4.334, "c": 12.517, "beta": 93.31}, "sites": [["Pr", "2e", 0.1012, 0.25, 0.3867], ["Pr", "2e", 0.1163, 0.25, 0.8343], ["Pr", "2e", 0.6913, 0.25, 0.3811], ["Os", "2e", 0.1066, 0.25, 0.6193], ["I", "2e", 0.1405, 0.25, 0.1161], ["I", "2e", 0.6023, 0.25, 0.6365], ["I", "2e", 0.6272, 0.25, 0.1211]], "relaxed_in": "r²SCAN+rVV10", "starting_structure": "a calculated one from the Materials Project"}, "ground_state": {"method": "r²SCAN+rVV10", "program": "our DFT code", "energy_above_hull_meV_per_atom": 0, "magnetic_order_without_4f_moments": "none"}, "notes_on_the_results": {"notes": ["The remaining notes are on the crystal's structure and ground state.", "Learned potentials relaxed some other structures of this formula and put them higher, and DFT didn't calculate them, so one may still be lower.", "The ground state's band edges weren't searched for again with spin–orbit coupling, so its gap with that may be too wide.", "In r²SCAN+rVV10, a gap as narrow as this crystal's is often half the real one, or less."]}, "run_times": {"this_property": ["Our DFT code, r²SCAN+rVV10 single point with Bader charges (14 atoms, 72 k-points): 19 s on 16 vCPUs (AMD EPYC)."]}}